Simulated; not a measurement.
{"formula": "C7H10Al3FNO12P3", "space_group": "P-1", "property": "point defect", "of": {"defect": "H vacancy", "site_is_one_of": [["H", "2i", 0.0147, 0.7273, 0.7645], ["H", "2i", 0.0354, 0.0973, 0.1074], ["H", "2i", 0.0495, 0.8417, 0.3757], ["H", "2i", 0.0679, 0.1418, 0.7755], ["H", "2i", 0.0656, 0.425, 0.4084], ["H", "2i", 0.095, 0.0186, 0.6566], ["H", "2i", 0.1834, 0.9656, 0.1517], ["H", "2i", 0.2819, 0.3293, 0.5671], ["H", "2i", 0.3294, 0.9665, 0.345], ["H", "2i", 0.4169, 0.0999, 0.5338]]}, "method": {"name": "HSE06 supercell at one k-point, with the atoms held where r²SCAN+rVV10 left them after a search in PBEsol, and corrected for its size", "program": "VASP 6.6.1, with our DFT code for the band gap and the permittivities, and pydefect 0.10.1 for the correction"}, "notes": ["The remaining notes are on the crystal's structure and ground state.", "The gap in r²SCAN+rVV10 is typically 20 to 30% too narrow, by our tests."], "caution": "Some of these results are doubtful; see the notes after them.", "structure": {"cell": {"a": 9.127, "b": 9.265, "c": 9.326, "alpha": 77.93, "beta": 88.15, "gamma": 87.01}, "sites": [["N", "2i", 0.1557, 0.1174, 0.2872], ["H", "2i", 0.0147, 0.7273, 0.7645], ["H", "2i", 0.0354, 0.0973, 0.1074], ["H", "2i", 0.0495, 0.8417, 0.3757], ["H", "2i", 0.0679, 0.1418, 0.7755], ["H", "2i", 0.0656, 0.425, 0.4084], ["H", "2i", 0.095, 0.0186, 0.6566], ["H", "2i", 0.1834, 0.9656, 0.1517], ["H", "2i", 0.2819, 0.3293, 0.5671], ["H", "2i", 0.3294, 0.9665, 0.345], ["H", "2i", 0.4169, 0.0999, 0.5338], ["Al", "2i", 0.1645, 0.6328, 0.0703], ["Al", "2i", 0.3696, 0.6039, 0.6609], ["Al", "2i", 0.4375, 0.1312, 0.9062], ["C", "2i", 0.0111, 0.0802, 0.7083], ["C", "2i", 0.0818, 0.2433, 0.3018], ["C", "2i", 0.0924, 0.0235, 0.1965], ["C", "2i", 0.127, 0.3241, 0.3993], ["C", "2i", 0.248, 0.2721, 0.4848], ["C", "2i", 0.2761, 0.0675, 0.3658], ["C", "2i", 0.3238, 0.1431, 0.4667], ["P", "2i", 0.189, 0.3909, 0.8957], ["P", "2i", 0.3496, 0.8316, 0.8609], ["P", "2i", 0.3827, 0.6418, 0.321], ["O", "2i", 0.0231, 0.3726, 0.8946], ["O", "2i", 0.1951, 0.7818, 0.9244], ["O", "2i", 0.224, 0.4665, 0.0219], ["O", "2i", 0.2299, 0.4936, 0.7486], ["O", "2i", 0.2452, 0.6561, 0.2286], ["O", "2i", 0.2668, 0.2417, 0.9128], ["O", "2i", 0.3257, 0.6485, 0.4764], ["O", "2i", 0.3488, 0.9985, 0.8131], ["O", "2i", 0.3754, 0.7668, 0.7218], ["O", "2i", 0.46, 0.4904, 0.3219], ["O", "2i", 0.4623, 0.7653, 0.9767], ["O", "2i", 0.4871, 0.7647, 0.2691], ["F", "2i", 0.3957, 0.9993, 0.0807]], "relaxed_in": "r²SCAN+rVV10", "starting_structure": "a measured one from the Crystallography Open Database"}, "values": {"host_band_gap_eV": 5.19, "stable_charges": [0, -1], "transition_levels": [{"charges": "0/-1", "above_valence_band_eV": 4.29, "below_conduction_band_eV": 0.9}]}, "ground_state": {"method": "r²SCAN+rVV10", "program": "our DFT code", "energy_above_hull_meV_per_atom": 82, "magnetic_order": "none"}, "notes_on_the_results": {"notes": ["Charges from +3 to −1 were calculated, in a supercell of 74 atoms whose images lie 9.1 Å apart. There, at one mean-value k-point, away from Γ, VASP relaxed ten defect structures with PBEsol, and then, with r²SCAN+rVV10, the best at each charge that the defect held. A relaxation stops, often at its first step in the second functional, once it is predicted to gain under 4 meV more in the first or 8 meV in the second, and that gain is counted. One that runs out of steps may have up to 50 meV left. The size correction (after Kumagai and Oba) uses a static permittivity of 4.2 to 4.7 by axis. Of the ten sites that H has, only three were calculated.", "VASP then ran HSE06 on three of the defect's structures and on the perfect cell, with the atoms held. Those are the states that were stable in r²SCAN or might become so, and the hybrid hasn't tested any other charge. The valence-band top is the perfect cell's highest level, moved by r²SCAN's step from its k-point to the true top, and the gap of 5.2 eV is HSE06's by our DFT code.", "As the Fermi level rises through the gap, the defect's charge goes from 0 to −1. (0/−1) lies 4.29 eV above the valence-band top and 0.90 eV below the conduction-band bottom. No positive state was found to be stable in the gap (though the crossing (+1/0) lies only 0.07 eV inside the valence band).", "Counting from the valence-band top, the study from r²SCAN+rVV10's energies, in the same gap, has (+1/0) at 0.12 eV; (0/−1) at 4.28 eV.", "At a charge of 0, with one unpaired electron and 74% of the atoms' spin on one C, its nearest C (at first 1.08 Å away) moves by under 0.05 Å on average. At a charge of −1, its nearest C (at first 1.08 Å away) moves about 0.15 Å inwards.", "At a charge of +1, HSE06 leaves a force of 1.1 eV/Å, net of any in the perfect cell, on an atom of a localised state that misses being stable by 0.07 eV, so that state might gain up to some tenths of an eV by relaxing.", "It didn't settle on every site, so a lower one may have been missed.", "HSE06 often makes so wide a gap too narrow, by a few tenths of an eV or, in the widest, by over 2 eV, so levels may lie further from one edge or both than is given, and one just inside the true gap may be missed."], "on_the_method": {"known_error": "This sort of defect wasn't checked systematically, but donors' levels deeper than 0.1 eV were 0.3 eV from measured ones on average, and anion vacancies' 0.5 eV."}}, "run_times": {"this_property": ["Our DFT code, r²SCAN single point, 2 runs (74 atoms): 9 s (18 k-points) and 24 s (60 k-points) on 16 vCPUs (AMD EPYC).", "Our DFT code, r²SCAN single point with band energies, 3 runs (74 atoms): from 19 s (36 k-points, bands at 4 k-points) to 49 s (18 k-points, bands at 69 k-points) on 16 vCPUs (AMD EPYC), summing to 99 s.", "Our DFT code, HSE06 single point with band energies (74 atoms, 8 k-points, bands at 2 k-points): 6.3 min on 32 vCPUs (Intel Xeon).", "Our DFT code, r²SCAN DFPT Γ-point phonons, permittivity and Born charges with their ground state (74 atoms, 18 k-points, further k-points of its own for the field's response): 4.2 min on 16 vCPUs (AMD EPYC).", "pydefect, finite-size charge corrections, 11 runs: 2 to 3 s each on 4 vCPUs, summing to 27 s.", "Its runs, timed or not, include those on the perfect crystal, and the semilocal search for the defect's structures."]}}